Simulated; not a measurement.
{"material": "amorphous Ti₅₈Ni₄₂", "family": "amorphous metals", "design": {"base": "Ti", "second": "Ni", "second_percent": 42, "third": null, "third_percent": 0, "fourth": null, "fourth_percent": 0}, "nominal_atomic_percent": {"Ni": 42.0, "Ti": 58.0}, "method": "One cell of this glass, which learned potentials quenched from the melt and DFT then relaxed. One cell's values scatter about the glass's. So fast a quench leaves more disorder than a real glass has, and the composition may really crystallise or unmix. VASP then calculated the cells in r²SCAN at one k-point, without spin. A cell counts as relaxed if no force is over 0.15 eV/Å. For the moduli, our DFT code relaxed the atoms of this cell further, to a tolerance of 0.01 eV/Å, in r²SCAN at one k-point, at VASP's volume and with spin treated as in VASP. No atom moved by more than 0.02 Å. Our DFT code then relaxed the atoms again under each of six strains, at ±1%. A cell gives no moduli if an atom then moves by over 0.15 Å. One k-point is coarse for a metal, so a finer mesh could move the moduli either way. The moduli are Voigt's averages, an upper bound. Neighbours are counted within the mean of their solid-angle shells, and their means are over the atoms. The mean bond length averages each kind of bond's median. The formation energy is from the elements' crystals and molecules, whose runs had their own cutoff and k-meshes, with no correction.", "check_against_measurements": {"summary": "Against measurements on amorphous metals, this method's mean error, and its root-mean-square error in a change, were: density 3% high and 9% (31 cases); Young's modulus 9% low and 17% (58 cases, and 2 with no value). Over amorphous materials of all sorts, they were 1% high and 2% for 50 bond lengths, and 1% high and 13% for 53 coordination numbers. No formation energy or thermal conductivity was compared. Magnetisations were compared almost only for alloys rich in Fe, Co and Ni. The spins start parallel, so a dilute alloy can keep a moment here and really be no ferromagnet, as Co₄₅Y₅₅ did, with 0.12 T. Moduli for which DFT relaxed the atoms under strain, as here, weren't compared with measurements. In those that were, a learned potential proposed how the atoms shift, which relaxes them less fully, and so gives stiffer values. So this record's method is probably further below measured moduli, on average, than that comparison shows.", "properties": {"density": {"bar": "missed, with an error in a change of 9%, against a bar of 5.5% and 80% for predicting no change", "least_change_taken_as_resolved": "10%"}, "Young's modulus": {"bar": "unchecked", "least_change_taken_as_resolved": "22%"}}}, "atoms_in_the_cell": {"Ni": 42, "Ti": 58}, "density_g_per_cm3": 6.162, "youngs_modulus_gpa": 96.267, "mean_coordination": 12.44, "mean_bond_length_angstrom": 2.732, "formation_energy_ev_per_atom": -0.247, "bulk_modulus_gpa": 150.172, "shear_modulus_gpa": 34.55, "failures": [], "structure_from_the_learned_potential": {"cubic_cell_side_angstrom": 11.229, "positions_angstrom": {"Ni": [[10.575, 3.589, 0.023], [1.856, 8.817, 8.169], [0.088, 8.371, 0.961], [9.887, 10.271, 6.173], [3.391, 5.299, 2.151], [2.886, 2.521, 10.047], [5.754, 2.544, 2.747], [6.698, 8.696, 9.688], [6.467, 2.391, 0.227], [4.98, 1.02, 10.053], [5.617, 9.024, 4.735], [2.919, 9.168, 1.619], [10.652, 8.229, 4.888], [8.92, 6.293, 4.026], [3.728, 6.308, 6.866], [7.627, 9.654, 3.257], [4.988, 4.864, 3.85], [6.325, 0.033, 8.031], [8.182, 5.753, 1.689], [0.992, 0.501, 3.969], [2.834, 8.821, 10.442], [1.256, 6.186, 7.808], [7.279, 8.894, 0.879], [3.107, 9.677, 4.219], [5.847, 0.305, 3.916], [3.323, 4.919, 11.023], [7.99, 3.115, 2.02], [9.583, 0.073, 9.751], [1.273, 2.274, 8.294], [6.623, 1.945, 6.479], [1.781, 1.776, 1.808], [9.95, 3.86, 4.837], [5.037, 9.762, 0.061], [7.597, 5.875, 6.291], [7.562, 4.825, 8.711], [8.891, 1.731, 0.052], [3.227, 3.201, 3.323], [5.692, 6.556, 8.507], [8.788, 1.071, 7.338], [5.212, 0.56, 1.353], [2.977, 4.181, 7.881], [0.689, 7.294, 9.922]], "Ti": [[5.27, 4.243, 9.896], [10.613, 5.999, 0.444], [7.543, 0.674, 2.077], [10.141, 5.568, 8.845], [0.923, 3.065, 4.008], [5.185, 9.598, 2.444], [5.572, 6.605, 5.368], [3.074, 0.065, 0.061], [1.55, 7.28, 5.683], [2.509, 0.049, 8.467], [8.265, 8.309, 5.392], [3.6, 8.676, 6.507], [8.227, 1.955, 4.382], [10.159, 6.065, 6.046], [2.047, 6.897, 0.805], [9.371, 8.413, 10.366], [9.865, 10.642, 3.767], [1.364, 4.095, 1.426], [1.26, 4.426, 9.769], [10.029, 2.645, 8.979], [9.377, 8.001, 2.346], [9.898, 4.394, 2.54], [7.117, 11.003, 10.629], [7.291, 4.494, 4.113], [10.313, 1.717, 2.176], [0.614, 9.842, 10.26], [8.443, 9.91, 8.106], [4.57, 9.776, 8.987], [5.614, 4.43, 7.099], [8.586, 3.637, 6.798], [4.026, 2.668, 0.907], [7.108, 2.236, 8.913], [10.643, 1.511, 5.753], [0.542, 4.006, 6.83], [11.179, 0.164, 8.036], [6.147, 8.69, 7.13], [5.819, 4.76, 1.431], [9.571, 10.538, 0.908], [8.223, 7.21, 8.154], [4.335, 2.1, 7.976], [3.586, 7.306, 3.425], [6.575, 7.197, 2.763], [0.645, 6.02, 3.397], [8.198, 4.1, 10.927], [2.314, 1.757, 6.024], [4.725, 7.356, 0.494], [3.446, 0.733, 3.269], [10.756, 8.279, 7.684], [0.917, 10.801, 1.696], [3.279, 6.697, 9.185], [7.182, 6.621, 10.824], [2.93, 4.753, 5.269], [1.034, 8.734, 3.26], [0.559, 1.377, 10.779], [4.537, 11.135, 6.148], [4.943, 2.519, 4.998], [7.39, 10.86, 5.641], [1.216, 10.215, 5.841]]}}, "structure_relaxed_by_dft": {"cubic_cell_side_angstrom": 11.22, "positions_angstrom": {"Ni": [[10.603, 3.64, 11.141], [1.828, 8.775, 8.125], [0.075, 8.336, 0.948], [9.864, 10.258, 6.173], [3.246, 5.274, 2.24], [2.943, 2.543, 9.998], [5.727, 2.544, 2.767], [6.629, 8.661, 9.749], [6.452, 2.387, 0.233], [4.99, 1.009, 10.086], [5.585, 9.059, 4.751], [2.853, 9.174, 1.573], [10.603, 8.192, 4.911], [8.931, 6.297, 4.014], [3.806, 6.317, 6.904], [7.582, 9.646, 3.261], [4.995, 4.886, 3.83], [6.341, 0.099, 8.018], [8.174, 5.76, 1.7], [1.033, 0.442, 4.01], [2.857, 8.844, 10.389], [1.312, 6.169, 7.776], [7.229, 8.897, 0.908], [3.042, 9.684, 4.214], [5.85, 0.336, 3.902], [3.356, 5.001, 11.085], [7.924, 3.127, 2.035], [9.501, 0.067, 9.737], [1.293, 2.261, 8.282], [6.696, 1.993, 6.463], [1.784, 1.774, 1.854], [9.96, 3.805, 4.741], [4.992, 9.797, 0.068], [7.679, 5.909, 6.371], [7.598, 4.777, 8.717], [8.877, 1.752, 0.053], [3.244, 3.172, 3.361], [5.759, 6.496, 8.572], [8.805, 1.06, 7.318], [5.215, 0.572, 1.363], [3.039, 4.104, 7.716], [0.685, 7.244, 9.869]], "Ti": [[5.24, 4.224, 9.913], [10.482, 6.045, 0.265], [7.517, 0.67, 2.088], [10.175, 5.461, 8.69], [0.942, 3.006, 3.982], [5.133, 9.595, 2.446], [5.606, 6.586, 5.371], [3.027, 0.094, 0.066], [1.554, 7.224, 5.651], [2.505, 0.052, 8.418], [8.229, 8.297, 5.387], [3.587, 8.682, 6.468], [8.276, 1.943, 4.368], [10.188, 5.976, 5.961], [2.002, 6.892, 0.778], [9.324, 8.558, 10.369], [9.828, 10.605, 3.776], [1.324, 4.04, 1.347], [1.395, 4.428, 9.698], [10.062, 2.682, 8.996], [9.33, 8.021, 2.339], [9.871, 4.395, 2.453], [7.105, 10.988, 10.621], [7.293, 4.486, 4.135], [10.282, 1.714, 2.207], [0.652, 9.799, 10.252], [8.376, 9.925, 8.069], [4.588, 9.862, 8.952], [5.676, 4.416, 7.118], [8.631, 3.627, 6.748], [3.995, 2.667, 0.926], [7.183, 2.238, 8.95], [10.676, 1.512, 5.793], [0.614, 3.994, 6.768], [11.142, 0.188, 8.108], [6.141, 8.592, 7.188], [5.766, 4.777, 1.421], [9.554, 10.579, 0.926], [8.24, 7.198, 8.271], [4.417, 2.063, 8.003], [3.551, 7.298, 3.437], [6.504, 7.177, 2.794], [0.658, 6.004, 3.358], [8.162, 4.099, 10.953], [2.371, 1.724, 5.997], [4.693, 7.385, 0.579], [3.438, 0.731, 3.271], [10.751, 8.267, 7.656], [0.876, 10.813, 1.737], [3.34, 6.755, 9.21], [7.141, 6.623, 10.893], [2.956, 4.778, 5.214], [0.978, 8.731, 3.262], [0.515, 1.353, 10.806], [4.521, 11.135, 6.144], [4.977, 2.523, 5.032], [7.347, 10.846, 5.616], [1.161, 10.158, 5.881]]}}, "run_times": ["tight r²SCAN relaxation in our DFT code, 6 runs (100 atoms): 40 to 86 s each on 16 vCPUs (AMD EPYC, Intel Xeon).", "r²SCAN relaxations in our DFT code at a strain of each sign, 27 runs (100 atoms): 60 to 163 s each on 16 vCPUs (AMD EPYC, Intel Xeon)."]}